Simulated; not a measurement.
{"formula": "BaCa2", "space_group": "Fd-3m", "property": "relaxed structure and formation energy", "method": {"name": "r²SCAN", "program": "dft", "known_error": "On alloys and other crystals with few anions or none in our tests, it missed measured formation enthalpies by 0.05 eV per atom and volumes by 1.5% on average. Its competing phases and elements may have used any of our builds. Put on one zero, their energies agreed within 0.13 meV per atom in nine of ten, but about one magnetic run in fifty ended in another state."}, "notes": ["A learned potential took the relaxation's first steps, and DFT finished it. No distortion of lower symmetry was looked for, except any that an order of spins or orbitals brings, so the crystal may be unstable against one.", "The hull is built from a list of measured and predicted phases of these elements, in the same method. Most of those were relaxed by a learned potential and then loosely by DFT, which in a few left the potential's cell as it was.", "The states at the Fermi level are averaged over about 0.1 eV.", "The formation energy is relative to bcc Ba and fcc Ca."], "caution": "Some of these results are doubtful; see the notes after them.", "structure": {"origin_choice": 2, "cell": {"a": 10.858}, "sites": [["Ba", "8a", 0.125, 0.125, 0.125], ["Ca", "16d", 0.5, 0.5, 0.5]], "relaxed_in": "r²SCAN", "before_relaxation": {"source": "a calculated one from the Alexandria database", "space_group": "Fd-3m", "origin_choice": 2, "cell": {"a": 10.727}, "sites": [["Ba", "8a", 0.125, 0.125, 0.125], ["Ca", "16d", 0.5, 0.5, 0.5]]}}, "values": {"formation_energy_eV_per_atom": 0.011, "energy_above_hull_meV_per_atom": 15, "cohesive_energy_eV_per_atom": 2.06, "band_gap_eV": 0.0, "states_at_fermi_level_per_eV_per_atom": 0.95, "unenhanced_sommerfeld_coefficient_mJ_per_K2_per_mol_of_atoms": 2.24, "density_g_per_cm3": 2.26, "volume_Å3_per_atom": 53.34, "magnetic_order": "antiferromagnetic", "kind_of_order_is_decided_in_this_method": true, "net_moment_μB_per_formula_unit": 0.0, "dimensions_of_bonding": 3, "is_polar": false, "nearest_neighbours_Å": {"Ca–Ca": 3.84, "Ba–Ca": 4.5}, "neighbours": {"Ba": "12 Ca at 4.50 Å and 4 Ba at 4.70 Å", "Ca": "6 Ca at 3.84 Å and 6 Ba at 4.50 Å [icosahedron]"}, "lowest_mixture_of_other_formulas": [{"formula": "Ca", "share_of_atoms": 0.667}, {"formula": "Ba", "share_of_atoms": 0.333}], "energy_above_that_mixture_meV_per_atom": 11}, "notes_on_the_results": {"notes": ["The crystal lies 15 meV per atom above another structure of this formula, one built by analogy with a form of BaMg₂, in space group P6_3/mmc. That structure has a formation energy of −0.004 eV per atom and 53.2 Å³ per atom, and is listed with 12 atoms in its primitive cell. On its own mesh of k-points, that structure's gap is zero in r²SCAN.", "The relaxed crystal is itself among the listed phases, one from Alexandria.", "Only some starts reach its moments, and DFT often gives such a metal moments that the real one lacks, so this one's may not be real.", "In its magnetic order, a distortion strains the crystal by up to 0.8% and shifts atoms by up to 0.02 Å, which is averaged out in the structure that is given."]}, "run_times": {"relaxation_and_ground_state": ["The learned potential PET-MAD, first guess at the structure, which DFT may not use (6 atoms): 7 s on 4 vCPUs (AMD EPYC).", "r²SCAN single point, 9 runs: from 5 s (6 atoms, 5×5×5 k-mesh, light settings) to 83 s (12 atoms, 64 k-points, spin-polarised, light settings) on 4 vCPUs, summing to 4.6 min.", "r²SCAN relaxation, 3 runs (6 atoms, 4 steps): from 16 s (7×7×7 k-mesh) to 33 s (5×5×5 k-mesh, spin-polarised) on 4 vCPUs, summing to 80 s.", "r²SCAN relaxation, 7 runs (spin-polarised): from 11 s (6 atoms, 7×7×7 k-mesh, 4 steps) to 48 s (12 atoms, 216 k-points, 2 steps) on 16 vCPUs, summing to 2.7 min.", "r²SCAN single point with band energies (12 atoms, 216 k-points, bands at 61 k-points, spin-polarised): 54 s on 16 vCPUs (AMD EPYC).", "Together these used 82 vCPU-minutes."]}}